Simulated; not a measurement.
{"formula": "CsSn2VBr8", "space_group": "P-1", "property": "effective masses", "method": {"name": "r²SCAN+U+rVV10 without spin–orbit coupling or phonons, as the bare bands' conductivity masses, averaged over each edge's carriers at 300 K", "program": "The DFT code and BoltzTraP2 26.3.1"}, "notes": ["A carrier's mass is the harmonic mean over directions.", "The distance to the next band is the least at one k-point, among the states within 0.1 eV of the edge.", "A density-of-states mass is that of one band with both spins which would hold as many carriers.", "The moments are held in their order, which a real crystal may have lost at 300 K. Another order, even of nearly the same energy, can halve or double a heavy mass.", "These masses can depend strongly on the U, and with the same U two codes differed by a quarter in one of our tests. Real carriers in such a crystal may hop as small polarons, which are left out.", "Coordinates of k are in the reciprocal axes of the conventional cell.", "The remaining notes are on the crystal's structure and ground state.", "In our tests on five chlorides and bromides, the gap in r²SCAN with a U was up to 1.5 eV too narrow.", "r²SCAN+U+rVV10 can choose the wrong magnetic order, or give one to a crystal that really has none."], "caution": "Some of these results are doubtful; see the notes after them.", "values": {"electron_mass_mₑ": 5.8, "electron_masses_by_direction_mₑ": {"along a": 3.3, "at 6° from [01−1]": 7.0, "at 17° from [011]": 15}, "electron_density_of_states_mass_mₑ": 2.6, "effective_density_of_conduction_states_at_300_K_per_cm3": 1.1e+20, "conduction_bottom_at": "Γ", "distance_to_the_next_conduction_band_of_its_spin_eV": 1.14, "distance_to_the_conduction_bottom_of_the_other_spin_eV": 1.28, "hole_mass_mₑ": 2.1, "hole_masses_by_direction_mₑ": {"at 3° from [1−1−1]": 1.5, "at 26° from [110]": 1.7, "at 12° from [01−1]": 5.7}, "hole_density_of_states_mass_mₑ": 2.3, "effective_density_of_valence_states_at_300_K_per_cm3": 9e+19, "valence_top_at": "near k = (0.46, 0.11, −0.4)", "distance_to_the_next_valence_band_of_its_spin_eV": 0.03, "distance_to_the_valence_top_of_the_other_spin_eV": 0.05}, "structure": {"cell": {"a": 7.165, "b": 6.906, "c": 8.45, "alpha": 72.85, "beta": 88.9, "gamma": 90.33}, "sites": [["Cs", "1a", 0, 0, 0], ["Sn", "2i", 0.4439, 0.4873, 0.2589], ["V", "1g", 0, 0.5, 0.5], ["Br", "2i", 0.0578, 0.4144, 0.2218], ["Br", "2i", 0.246, 0.778, 0.4043], ["Br", "2i", 0.248, 0.2476, 0.6277], ["Br", "2i", 0.46, 0.7741, 0.9544]], "relaxed_in": "r²SCAN+U+rVV10 (U = 1 eV on V)", "starting_structure": "a calculated one from the Alexandria database"}, "ground_state": {"method": "r²SCAN+U+rVV10", "program": "dft", "energy_above_hull_meV_per_atom": 43, "magnetic_order": "ferromagnetic", "kind_of_order_is_decided_in_this_method": false}, "notes_on_the_results": {"notes": ["HSE06 puts the valence top at zone-boundary point k = (0.5, 0, 0.5), so the holes' masses may differ from these.", "The gap of these bands, 0.95 eV, is well under HSE06's, 1.85, but HSE06 can overstate the gaps of such compounds, so either may be the nearer.", "The remaining notes are on the crystal's structure and ground state.", "The magnetic order is undecided, since the lowest states are too close to rank with confidence.", "The gap depends on the order: in r²SCAN+U+rVV10 and on the same k-points, another state, with opposed spins and no net moment, has a gap that is 0.12 eV wider."], "on_the_method": {"known_error": "We have no test on magnets or on bands as narrow as its electrons', whose masses depend strongly on the functional and the U, and whose real carriers often hop as small polarons."}}, "run_times": {"this_property": ["r²SCAN+U+rVV10 single point with band energies, 6 runs (12 atoms, 96 k-points, spin-polarised): from 17 s (bands at 1 k-point) to 64 s (bands at 320 k-points) on 16 vCPUs (Intel Xeon), summing to 4.8 min.", "BoltzTraP2, band interpolation and Boltzmann transport (12 atoms, 5 bands, 579 irreducible k-points): 6 s on 4 vCPUs (AMD EPYC).", "Together these used 77 vCPU-minutes."]}}